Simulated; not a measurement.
{"step": "RuH2(PF3)4* → RuH(PF3)4* + H*", "face": "CsCl-type RuSi(110)", "about": "Part of a network of reactions for the thermal atomic layer deposition of RuSi on itself. The slab was cut from the crystal at rev-vdW-DF2's lattice (a = 2.931 Å), and is 6.3 Å thick, with its lowest 50% of atoms held and Ru and Si outermost. In rev-vdW-DF2 it had the lowest surface energy of 8 endings of 5 low-index faces that aren't polar, each in its smallest cell, at chemical potentials midway between those of the film's equilibria with its two neighbouring solids. In rev-vdW-DF2's tests of this slab with Cl, CO and an adatom, a finer k-mesh than the energies' moved an energy of adsorption by up to 0.03 eV (1.5%), a wider cell (where the site was the same) by 0.02 eV (1.1%), and more held layers by 0.04 eV (2.2%), where the percentages are of those energies' mean size. The film is taken to be this form of the crystal, though it may grow in another, or be amorphous.", "method": "Plane-wave PAW DFT in our DFT code. rev-vdW-DF2 made the structures and vibrations, from starts that learned potentials proposed, and r²SCAN+rVV10, optB88-vdW and RPBE are single points on those structures. optB88-vdW is close kin to rev-vdW-DF2, so their agreement shows little, and RPBE has no dispersion, so it binds large fragments too weakly. A star marks what is adsorbed. Each fragment is alone in its cell on a clean face, where a film that grows is crowded and rough. Energies are electronic, with no zero-point energy unless they say so. The slab is Ru56Si56, with its lowest 56 atoms held, in a cell of 1.70 nm² by 25 Å, with a dipole correction. Its k-mesh is 2×2 shifted for structures and 3×3 for energies, which are extrapolated from a Gaussian smearing of 0.2 eV. Each energy had a search for lower electronic states. rev-vdW-DF2's also tested for a magnet, and the other methods have spin only where it found one. Wavenumbers are with the slab held still, so by the reduced mass the stretch of a bond to one of its atoms is too low, by up to about half where that atom is much the lighter. Reactants and products are each at their lowest found, and apart, from runs that aren't among those timed here. For a metal complex that any cycle doses, a whole silane, H2, O2, O3 and N2O, that is only among the forms in which it lands from the gas. Free molecules and solids were relaxed in rev-vdW-DF2 too, in cells and meshes of their own, and each method has one cutoff for them and the slab. Atoms count as bonded within 1.22 times the sum of their covalent radii plus 0.1 Å, and hollows of different stacking aren't told apart.", "search": "The learned potential PET-MAD began 18 scans and 40 guesses with the bonds half made, and refined the lowest, which it also tried at 24 other places. Another learned potential climbed from 32 copies of the lowest tops. DFT tried 4 of the lowest paths, and a lower one may exist. Moves between sites and conformers are taken to be faster than the step. One calculator jumped between all these structures, which is the likely cause of any warning on its trajectory's energy.", "known_errors": ["Against 15 barriers of small molecules on Ru, Rh, Ir and NiAl, derived from measurements (three are those of functionals that match molecular beams, one of them RPBE), the mean absolute error was 0.41 eV (46% of the mean size) in rev-vdW-DF2, 0.50 (55%) in r²SCAN+rVV10, 0.35 (39%) in optB88-vdW and 0.16 (18%) in RPBE. On average rev-vdW-DF2 put the 7 from the gas 0.56 eV (77%) too low, the 5 splittings on the surface 0.29 eV (31%) too low and the 3 recombinations 0.28 eV (22%) too high. In rev-vdW-DF2, 29 differences between them of over 0.2 eV (0.87 on average) were 58% off, and 86% had the right sign. So rev-vdW-DF2 missed our pass mark (0.2 eV and 25%, with differences under 50% off and 85% right in sign). RPBE met it. Trends between faces are barely tested. No measured case had a halogen, a precursor or a large ligand, or was on Mo or a silicide.", "In all 26 whole reactions that were checked against tabulated enthalpies (of metal halides, carbonyls and RuO₄), all four methods put the way from the gaseous precursor to the film too far uphill, by a mean 1.6 to 1.9 eV a molecule (47% to 57% of the mean size). Their spread doesn't show this error, and how it's shared among the steps is unknown.", "A random 162 steps were searched again on PET-MAD alone, about three times as hard and from another seed. In rev-vdW-DF2 its top was over 0.1 eV lower (about 14% of a typical barrier) in 24, and that much higher in 11. Only 10 of the lower ones were converged saddles that lead to the products, and those were at most 0.5 eV lower.", "As a test of the program alone, VASP made r²SCAN+rVV10 single points on the same structures for 1099 steps of smaller fragments without spin. Its barriers differed from our DFT code's by a mean 0.004 eV (0.6% of their mean size), and by at most 0.03."], "outcome": "The top is a saddle that was converged on DFT's forces, with a negative curvature along its mode. DFT relaxations from its two sides gave the structures before and after it. Those could stop at 0.05 eV/Å, so either may be a shelf and no true minimum.", "top_above_the_reactants_eV": {"rev-vdW-DF2": 0.25, "r²SCAN+rVV10": 0.26, "optB88-vdW": 0.28, "RPBE": 0.34, "range": "0.09 eV, 32% of their mean size (0.03 eV without RPBE)"}, "top_above_the_free_molecule_eV": {"rev-vdW-DF2": -0.59, "r²SCAN+rVV10": -0.89, "optB88-vdW": -0.69, "RPBE": 1.3, "range": "2.19 eV, 252% of their mean size (0.30 eV without RPBE)", "signs": "differ, but only by RPBE's"}, "reaction_energy_eV": {"rev-vdW-DF2": -0.16, "r²SCAN+rVV10": -0.18, "optB88-vdW": -0.15, "RPBE": -0.06, "range": "0.12 eV, 87% of their mean size (0.03 eV without RPBE)", "signs": "agree"}, "rates": {"about": "By transition-state theory, at kT/h over the highest in free energy of the top and the two sides, with no tunnelling, diffusion or count of equivalent paths. Where two fragments meet, a constant is per site, and is to be multiplied by both coverages. The adsorbate's atoms vibrate harmonically on a rigid slab, with imaginary modes and those under 50 cm⁻¹ raised to that, which understates the entropy of what is loosely bound.", "°C": [200, 300, 400], "forward": {"rev-vdW-DF2_zero_point_change_to_the_top_eV": -0.02, "rev-vdW-DF2_prefactor_over_the_top_at_300_°C_per_s": "4.3e+12", "log10_rate_constant_per_s": {"rev-vdW-DF2": [10.2, 10.6, 11.0], "r²SCAN+rVV10": [10.0, 10.5, 10.9], "optB88-vdW": [9.8, 10.4, 10.7], "RPBE": [9.1, 9.8, 10.2], "range": [1.1, 0.8, 0.8], "range_without_RPBE": [0.4, 0.2, 0.3]}}, "backward": {"rev-vdW-DF2_zero_point_change_to_the_top_eV": -0.02, "rev-vdW-DF2_prefactor_over_the_top_at_300_°C_per_s": "5.5e+12", "log10_rate_constant_per_s": {"rev-vdW-DF2": [8.6, 9.4, 9.9], "r²SCAN+rVV10": [8.3, 9.1, 9.7], "optB88-vdW": [8.4, 9.2, 9.7], "RPBE": [8.7, 9.4, 9.9], "range": [0.4, 0.3, 0.2], "range_without_RPBE": [0.3, 0.3, 0.2]}}, "from_the_gas": {"about": "Of an ideal gas that is trapped at every collision, and then either leaves or takes this step, on 15 sites a nm².", "collisions_per_site_and_s_at_10_Pa": [3800.0, 3400.0, 3200.0], "log10_chance_per_collision": {"rev-vdW-DF2": [-0.2, -0.9, -1.5], "r²SCAN+rVV10": [0.0, 0.0, -0.1], "optB88-vdW": [0.0, -0.3, -0.8], "RPBE": [-20.0, -17.5, -15.7], "range": [20.0, 17.5, 15.6], "range_without_RPBE": [0.2, 0.9, 1.4]}}}, "in_rev-vdW-DF2": {"apart": {"RuH2(PF3)4*": "H to 1 Ru (×2)", "RuH(PF3)4*": "H to 1 Ru", "H*": "H to 1 Ru"}, "along_the_path": {"before": {"eV_against_the_top_on_the_structures_mesh": -0.25, "parting_Ru1–H18_Å": 1.83, "bonded": "H to 1 Ru (×2)"}, "top": {"eV_against_the_top_on_the_structures_mesh": 0.0, "parting_Ru1–H18_Å": 2.68, "bonded": "Ru to 1 Ru; H to 1 Ru (×2)"}, "after": {"eV_against_the_top_on_the_structures_mesh": -0.01, "parting_Ru1–H18_Å": 3.0, "bonded": "Ru to 1 Ru; H to 1 Ru and 1 Si; H to 1 Ru"}}, "at_the_top": {"bonds_to_the_slab_Å": {"Ru1–Ru(s)": [3.13], "H18–Ru(s)": [1.65], "H19–Ru(s)": [1.82]}, "own_bonds_Å": {"Ru1–P3": 2.3, "F2–P3": 1.57, "P3–F4": 1.58, "P3–F5": 1.57, "Ru1–P7": 2.22, "F6–P7": 1.57, "P7–F8": 1.57, "P7–F9": 1.57, "Ru1–P11": 2.3, "F10–P11": 1.57, "P11–F12": 1.57, "P11–F13": 1.59, "Ru1–P15": 2.26, "F14–P15": 1.57, "P15–F16": 1.57, "P15–F17": 1.57, "Ru1–H19": 1.8}, "bader_charge_e": -0.18, "bader_charges_e": {"Ru1": 0.16, "F2": -0.8, "P3": 2.39, "F4": -0.79, "F5": -0.81, "F6": -0.79, "P7": 2.45, "F8": -0.78, "F9": -0.79, "F10": -0.81, "P11": 2.36, "F12": -0.81, "F13": -0.79, "F14": -0.79, "P15": 2.39, "F16": -0.78, "F17": -0.8}, "work_function_eV": {"clean": 5.13, "with_it": 4.82}, "d_band_centre_of_the_bonded_atoms_when_clean_eV": -1.32, "largest_move_of_a_slab_atom_Å": 0.2, "wavenumbers_cm-1": "142i 19 22 25 40 43 49 61 66 78 84 86 101 108 112 118 168 171 182 188 194 195 206 211 220 263 288 298 318 327 334 354 357 367 371 381 395 465 476 480 495 504 785 791 804 806 815 831 833 851 855 860 870 873 1011 1295 1809", "structure_Å": "Ru1 0.00 0.00 2.79; F2 -0.86 3.31 2.95; P3 -1.33 1.83 3.21; F4 -1.51 1.97 4.77; F5 -2.86 1.94 2.86; F6 1.49 2.49 4.34; P7 1.35 0.92 4.29; F8 1.10 0.68 5.82; F9 2.89 0.57 4.25; F10 0.89 -3.34 2.77; P11 1.31 -1.87 3.11; F12 2.86 -1.91 2.83; F13 1.42 -2.10 4.67; F14 -3.12 -0.74 3.76; P15 -1.62 -1.21 3.80; F16 -1.50 -1.36 5.37; F17 -1.83 -2.73 3.47; H18 -2.23 -0.34 1.35; H19 1.16 0.91 1.75; Ru(s) -1.31 -0.69 0.03; Ru(s) 1.04 1.00 -0.06"}}, "notes": ["RuH2(PF3)4* is taken as it lands from the gas, with no full bond from its Ru to the slab. A form with one may be much lower, and may be the one in which it lands on another face.", "Whatever has over nine atoms other than H is in a wider cell than the rest. Each energy is taken against its own cell's clean slab.", "In RPBE the reactant lies above the free molecule at this structure, so that method's rates here mean little."], "run_times": ["a search for a fragment's poses with the learned potential PET-MAD (131 atoms): 1,279 s on 16 vCPUs (Intel Xeon).", "a search for a step's saddles with the learned potential PET-MAD (131 atoms): 1,887 s on 16 vCPUs (Intel Xeon).", "rev-vdW-DF2 search for a saddle and its ends in our DFT code, with the learned potential PET-MAD choosing the steps (131 atoms): 3,224 s on 16 vCPUs (AMD EPYC).", "rev-vdW-DF2 relaxation of a slab in our DFT code (112 atoms): 51 s on 16 vCPUs (AMD EPYC).", "rev-vdW-DF2 single point on a slab in our DFT code, with a search for lower electronic states, 3 runs (112 to 131 atoms): 32 to 571 s each on 16 vCPUs (AMD EPYC, Intel Xeon).", "r²SCAN+rVV10 single point on a slab in our DFT code, with a search for lower electronic states, 2 runs (112 to 131 atoms): 232 to 591 s each on 16 vCPUs (AMD EPYC, Intel Xeon).", "optB88-vdW single point on a slab in our DFT code, with a search for lower electronic states, 2 runs (112 to 131 atoms): 64 to 163 s each on 16 vCPUs (AMD EPYC).", "RPBE single point on a slab in our DFT code, with a search for lower electronic states, 2 runs (112 to 131 atoms): 51 to 66 s each on 16 vCPUs (AMD EPYC).", "searches for saddles and their ends with a learned potential, and not DFT (131 atoms): 30 s on one shared H100.", "rev-vdW-DF2 force constants of an adsorbate by finite differences in our DFT code, 4 runs (131 atoms): 503 to 1,983 s each on 16 vCPUs (AMD EPYC, Intel Xeon)."]}